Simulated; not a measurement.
{"formula": "Rb2PbSeS", "space_group": "P2_1/m", "property": "orbital make-up of the electronic states", "method": {"name": "r²SCAN+rVV10, with Löwdin's projections of the states", "program": "our DFT code", "known_error": "In our tests on 61 crystals, our DFT code and VASP agreed within 0.05 eV on a centre and 1 point on a share nine times in ten, but another choice of orbitals often changes a share by 10 to 60% of itself, and typically moves a centre by 0.1 eV, or by 0.3 for an early metal's d and 0.7 for a metal's p."}, "notes": ["Our DFT code projects the states on free atoms' orbitals, made orthogonal by Löwdin's method, and our own script averages over energy, so counts and shares are approximate.", "A shell's centre is the mean energy of the middle 80% of its filled states, over all its element's atoms, and its marks are the means around their 10% and 90% points. Its count includes its share of the bonds, so a formally empty shell has one too.", "Energies are from the valence-band top, and states are counted down to −17 eV. A shell may have gaps between its marks, so its centre is a mean and needn't be a level. Weight in a distant band can pull a mark far out, and the centre too.", "The shares of the highest filled and the lowest empty state are means over any states that are degenerate with them. Those within 0.3 eV can differ, since a flatter band nearby can outweigh that state.", "The rest of the states lies in shells that aren't named, such as most elements' outer s, or in no orbital, as between the atoms. Most metals' empty p shells aren't projected on, so their neighbours' counts and shares take in part of that weight.", "These states are calculated without spin–orbit coupling, which would split Pb 6p, Rb 4p and Se 4p.", "The remaining notes are on the crystal's structure and ground state.", "With spin–orbit coupling a gap in r²SCAN+rVV10 is usually too narrow, so it needn't be nearer the real one than the gap without."], "caution": "The crystal's structure or ground state is in some doubt; see the notes after the results.", "structure": {"cell": {"a": 9.246, "b": 4.392, "c": 9.69, "beta": 101.82}, "sites": [["Rb", "2e", 0.1392, 0.25, 0.3888], ["Rb", "2e", 0.293, 0.25, 0.9107], ["Pb", "2e", 0.5155, 0.25, 0.3651], ["Se", "2e", 0.6287, 0.25, 0.8063], ["S", "2e", 0.7857, 0.25, 0.343]], "relaxed_in": "r²SCAN+rVV10", "starting_structure": "a calculated one from the Alexandria database"}, "values": {"filled_shells": {"Rb 4p": {"electrons_per_atom": 6.0, "centre_eV": -10.91, "lower_mark_eV": -11.4, "upper_mark_eV": -10.5}, "Pb 6s": {"electrons_per_atom": 1.8, "centre_eV": -7.39, "lower_mark_eV": -11.0, "upper_mark_eV": -2.4}, "Pb 6p": {"electrons_per_atom": 1.9, "centre_eV": null, "lower_mark_eV": null, "upper_mark_eV": -1.0}, "Se 4p": {"electrons_per_atom": 4.9, "centre_eV": -1.47, "lower_mark_eV": -3.2, "upper_mark_eV": -0.5}, "S 3p": {"electrons_per_atom": 5.1, "centre_eV": -1.38, "lower_mark_eV": -3.1, "upper_mark_eV": -0.6}}, "shares_within_0.3_eV_of_the_valence_band_top_percent": {"Se 4p": 52, "S 3p": 21, "Pb 6s": 16, "Pb 6p": 7, "the rest": 5}, "shares_within_0.3_eV_of_the_conduction_band_bottom_percent": {"Pb 6p": 57, "Se 4p": 11, "S 3p": 7, "Pb 6s": 6, "the rest": 19}, "shares_of_the_highest_filled_state_percent": {"Se 4p": 52, "S 3p": 23, "Pb 6s": 17, "Pb 6p": 4, "the rest": 3}, "shares_of_the_lowest_empty_state_percent": {"Pb 6p": 59, "Se 4p": 7, "Pb 6s": 6, "S 3p": 5, "the rest": 22}}, "ground_state": {"method": "r²SCAN+rVV10", "program": "our DFT code", "energy_above_hull_meV_per_atom": 16, "magnetic_order": "none"}, "notes_on_the_results": {"notes": ["Part of Pb 6p lies far down, among the s bands, which pull its lower mark down to −11.2 eV, and can pull its centre too, which comes out at −3.21 eV, so neither is given as a value.", "The highest energy at which Rb 4p holds most of the states is −10.31 eV, and the next band begins 2.30 eV above that.", "The remaining notes are on the crystal's structure and ground state.", "Spin–orbit coupling narrows the gap in r²SCAN+rVV10 little, if at all. In our tests on such compounds of Pb, Bi or Po, that gap was typically 20 to 30% narrower than HSE06's, which may itself be too wide."]}, "run_times": {"this_property": ["Our DFT code, r²SCAN+rVV10 single point with density of states (10 atoms, 54 k-points, 468-point k-mesh for the density of states): 40 s on 16 vCPUs (Intel Xeon)."]}}